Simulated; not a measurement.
{"formula": "Tl2Np2PuS6", "space_group": "C2/m", "property": "Mössbauer parameters", "of": {"nucleus": "237Np"}, "method": {"name": "r²SCAN+rVV10", "program": "dft", "known_error": "In our tests its isomer shifts missed 6 measured ones by 6 mm/s on average, of a range of 92."}, "notes": ["The parameters are for atoms at rest. They are calculated with harder PAW data than usual. Velocities are for the γ ray of 59.54 keV. The coupling is eQVzz, for the ground level's tabulated quadrupole moment Q of +3886 mb (Stone, IAEA, INDC(NDS)-0833, 2021).", "The isomer shift is against NpAl₂, from the density at the nucleus by a straight line that is fitted to the measured shifts of 6 sites. So few sites, of which only one is in a metal, make the known error itself unsure. The one of Np(VI) was missed by 16 mm/s when it was left out of the fit. We haven't compared this nucleus's calculated couplings with measured ones.", "Spin–orbit coupling is left out, which can move the gradients at and beside Tl, Np and Pu. In our tests it moved some heavy elements' by next to nothing, and Bi's in Bi₂Se₃ by over half.", "The gradients are those of the magnetic state, whose order, uneven filling of the orbitals or slight distortion can give a site a gradient or an asymmetry that the structure's symmetry forbids.", "The remaining notes are on the crystal's structure and ground state.", "A partly filled 5f shell has several states in r²SCAN, and a calculation can end in one that is up to 0.1 eV per atom above the lowest, with another gap and another ranking of the magnetic orders.", "The ground state's moments on neptunium and plutonium are the spins alone, without the orbital moments that spin–orbit coupling brings. The real moments on neptunium and plutonium, and their order, may be quite different, or they may vanish.", "r²SCAN+rVV10 can give a metal moments that are too large, or that the real one lacks, and can choose the wrong order."], "caution": "The crystal's structure or ground state is in some doubt; see the notes after the results.", "structure": {"cell": {"a": 7.035, "b": 12.184, "c": 7.742, "beta": 107.62}, "sites": [["Tl", "4g", 0, 0.1677, 0], ["Np", "4h", 0, 0.3341, 0.5], ["Pu", "2c", 0, 0, 0.5], ["S", "4i", 0.2628, 0, 0.3017], ["S", "8j", 0.2309, 0.1665, 0.6973]], "relaxed_in": "r²SCAN+rVV10", "starting_structure": "a calculated one from the Alexandria database"}, "values": {"sites": {"Np": {"isomer_shift_mm_per_s": 12, "quadrupole_coupling_mm_per_s": null}}}, "ground_state": {"method": "r²SCAN+rVV10", "program": "dft", "energy_above_hull_meV_per_atom": 59, "magnetic_order": "antiferromagnetic"}, "notes_on_the_results": {"notes": ["At Np the calculation gives a quadrupole coupling eQVzz of +37.98 to +39.31 mm/s, from Vzz = +19.4 to +20.1 and η = 0.10 to 0.12 (a coarser mesh of k-points changes it by 3.13 mm/s), with Vzz in 10²¹ V/m².", "No quadrupole coupling is given as a value, since the f shell may be partly filled, and this calculation can't be relied on for which of its orbitals are filled.", "No hyperfine field is given, since at Np it usually comes mostly from the 5f electrons' orbital moment, which needs spin–orbit coupling.", "The remaining notes are on the crystal's structure and ground state.", "In its magnetic order, a distortion shifts atoms by up to 0.01 Å, which is averaged out in the structure that is given.", "r²SCAN puts the filled 5f levels of neptunium and plutonium too high and the empty ones too low, which can close a gap.", "Spin–orbit coupling takes the ground state's density of states at the Fermi level from 0.24 to 0.49 per eV per atom."]}, "run_times": {"this_property": ["r²SCAN+rVV10 single point with electric field gradients, 2 runs (22 atoms, spin-polarised, 800 eV cutoff): 8.6 min (147 k-points) and 62 min (324 k-points) on 32 vCPUs."]}}